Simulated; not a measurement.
{"property": "core-level binding energies and their shifts (XPS)", "surface": "bare Mo(110)", "species": "AlEt3 (triethylaluminium), after a reaction on the surface. It is split into C4H10Al (bonded to the surface's Mo) and C2H5 (bonded to the surface's Mo). Within the adsorbate 1 Al–C bond opened.", "structure_from": "r²SCAN+rVV10 in our DFT code relaxed it, after a search with a learned potential. That search was for the whole adsorbate and met this product on the way, so other products may lie lower, and the barrier to it wasn't calculated. In that functional it lies at -3.12 eV from the clean slab and the free adsorbate.", "series": ["Core levels of the products of the adsorption of compounds of Al on bare Mo(110), changing the ligands", "Core levels of the products of the adsorption of AlEt3 on the close-packed faces of bare metals, changing the metal", "Core levels of the products of the adsorption of AlEt3 on the metals, nitrides and oxides that meet in selective deposition, changing the surface"], "slab": "The slab was cut from the bulk crystal, with 4 atomic layers. The lowest 2 are held at the bulk's places. Here its cell has 64 Mo, Al, 6 C and 15 H in all, on 1.12 nm², which makes 0.89 of the added species per nm².", "definition": "A binding energy is the energy that takes one electron out of that atom's core shell, with the other electrons relaxed and the nuclei held, as in the main line of an X-ray photoelectron spectrum (XPS). It counts from the Fermi level. For a shift from a gas, the clean face's work function is added. A shift is this line less the other, so that a positive one is a higher binding energy. Its initial-state part is the change in the depth of the shell's Kohn–Sham level without a hole, and its final-state part is the rest, which is negative where the hole is better screened. Satellites, multiplets and vibrations are left out.", "method": "Plane-wave PAW DFT in VASP 6.6.1, in r²SCAN, RPBE and PBEsol, all on that one structure, with a cutoff of 450 eV, real-space projectors, Gaussian smearing of 0.15 eV, a Γ-centred 3×3 mesh, and the Coulomb kernel cut off across the vacuum. The PAW files are Mo_sv, Al_GW, C and H. Each energy is the difference of two self-consistent total energies, with and without the hole (ΔSCF). The hole is spherical and has no spin, and the rest of the core is frozen. The runs have no spin. The electron goes to the Fermi level. Our own classical correction, for a charge and its mirror image with the calculated dipole, takes out the repulsion of the hole's periodic images. Charges are Bader's, from critic2, and count the hole's own. They're only a rough guide to a shift, since a hole makes its atom's basin swell, and the border between two atoms of one element moves easily. So a species' gain of Bader electrons overstates what the hole draws from the slab, most of all where its atom is bonded to the surface. A bond here is a distance within about 0.4 Å of the sum of two covalent radii. For H that is 0.3 Å, so a line's fragment may be named without an H that bridges to the surface.", "scale": "The calculation gives only differences, so each functional is made to match one measured line of each element, which no shift depends on: Al 2p3/2 at 72.7 eV from the Fermi level in aluminium (as given by Preobrajenski et al., 2021); C 1s at 290.84 eV in CH4 gas (as given by Wang and Chong, 2025); Mo 3d5/2 at 227.9 eV from the Fermi level in molybdenum (as given by the X-Ray Data Booklet).", "known_errors": "Our lab check was on faces of metals, clean and with atoms or small molecules. r²SCAN missed 19 measured shifts of the substrate's own top atoms by 0.07 eV on average, or 20% of their mean size (RPBE by 0.06 eV and PBEsol by 0.06 eV), and by 0.1 at most, and had the right sign in 15 of the 15 of 0.2 eV or more. It missed 34 binding energies by 0.20 eV on average, or 0.05% (RPBE by 0.26 eV and PBEsol by 0.27 eV), and by 0.7 at most. In a change of those from one species or surface to another it missed by 0.29 eV, or 23% of the changes' mean size. That met our own marks. It had no case like this one, with such a species on this sort of substrate, so these values' errors may be larger. The scale of Al is set in a metallic crystal, and carries over to other materials less well. On such scales r²SCAN's binding energies of gases were off from measurements by -0.1 to +0.1 eV for Sn, -1.2 to -0.3 eV for Ti, -1.1 to -0.3 eV for Cr, +0.3 to +0.4 eV for Fe and +0.2 to +0.9 eV for Co (at most 0.3%), and no other element was tested. A distance between such a line and another element's has that error too, and shifts between like compounds should be surer. On the molecules by which we chose the PAW files, r²SCAN's shifts differed on average from those of all-electron PySCF, whose whole core relaxes, by 0.15 eV for Al (6%; 6 molecules; 0.09 eV in the final-state part alone), 0.05 eV for C (1%; 10 molecules; 0.03 eV in the final-state part alone) and 0.17 eV for Mo (3%; 4 molecules; 0.04 eV in the final-state part alone). In tests on Al, Cu or Ru, a line moved by 0.02 eV on average and 0.07 at most with the holes twice as far apart, at the same coverage (6 holes, in PBEsol); by 0.01 eV on average and 0.02 at most with a finer k-mesh (6 holes, in PBEsol); by 0.04 eV on average and 0.14 at most with a cutoff of 600 eV and exact projectors (6 holes, in r²SCAN). At the top of a tall species the holes' distance moved one by 0.11 eV. No thicker slab of a metal was tested. No shift of a surface species from a free molecule was checked against measurements, and such a one also has the error of the face's vacuum level. The lines are for this coverage, and include the field of the species in the other cells. In three PBEsol tests outside metals, a quarter of the coverage moved a line by 0.14 to 0.37 eV, or 14 to 27% of the species' change to the vacuum level. A line also depends on its structure: bonds 0.02 Å shorter moved one molecule's Hf 4f by 0.22 eV.", "not_calculated": "The lines of 1 further sort of atom in or beside the species.", "substrate": {"about": "Its own lines are of a hole in a supercell of 64 atoms of the bulk crystal, at the slab's calculated lattice. The scales' crystals have lattices of their own, so even a pure metal's line can differ a little from the one that sets its scale.", "binding_energy_eV": {"Mo 3d5/2": {"r²SCAN": 227.9, "RPBE": 227.9, "PBEsol": 227.9}}, "clean_face's_work_function_eV": {"r²SCAN": 4.63, "RPBE": 4.45, "PBEsol": 4.74}, "work_function_with_the_species_in_r²SCAN_eV": 3.86}, "lines": [{"line": "Al 2p3/2", "atom": "Al1", "which_is": "Al in C4H10Al, bonded to 2 C, and to 4 Mo of the surface", "atoms_like_it_with_itself": 1, "bond_lengths_ang": {"C": [1.98, 2.09], "surface Mo": [2.64, 2.66, 2.99, 3.06]}, "height_over_the_clean_face's_outermost_heavy_atom_ang": 2.2, "binding_energy_eV": {"r²SCAN": 72.12, "RPBE": 72.2, "PBEsol": 72.19}, "shifts": [{"from": "free AlEt3's Al bonded to 3 C", "eV": {"r²SCAN": -2.16, "RPBE": -2.2, "PBEsol": -1.94}, "initial-state_part_in_r²SCAN_eV": 0.99, "final-state_part_in_r²SCAN_eV": -3.15}], "in_r²SCAN": {"bader_charge_without_and_with_the_hole_e": [1.57, 0.74], "species'_gain_of_bader_electrons_with_the_hole": 1.54, "correction_for_the_hole's_images_already_included_eV": -0.01}}, {"line": "C 1s", "atom": "C2", "which_is": "C in C2H5, bonded to 2 H and C, and to 3 Mo of the surface", "atoms_like_it_with_itself": 1, "bond_lengths_ang": {"H": [1.13, 1.14], "C": [1.52], "surface Mo": [2.31, 2.35, 2.4]}, "height_over_the_clean_face's_outermost_heavy_atom_ang": 1.7, "binding_energy_eV": {"r²SCAN": 284.72, "RPBE": 284.77, "PBEsol": 284.86}, "shifts": [{"from": "free AlEt3's C bonded to 2 H, C and Al", "eV": {"r²SCAN": 0.0, "RPBE": -0.12, "PBEsol": 0.12}, "initial-state_part_in_r²SCAN_eV": 3.14, "final-state_part_in_r²SCAN_eV": -3.14}], "in_r²SCAN": {"bader_charge_without_and_with_the_hole_e": [-0.5, -1.23], "species'_gain_of_bader_electrons_with_the_hole": 0.72, "correction_for_the_hole's_images_already_included_eV": 0.0}}, {"line": "C 1s", "atom": "C3", "which_is": "C in C2H5, bonded to 3 H and C, and to Mo of the surface", "atoms_like_it_with_itself": 1, "bond_lengths_ang": {"H": [1.09, 1.09, 1.15], "C": [1.52], "surface Mo": [2.5]}, "height_over_the_clean_face's_outermost_heavy_atom_ang": 2.6, "binding_energy_eV": {"r²SCAN": 285.26, "RPBE": 285.25, "PBEsol": 285.24}, "shifts": [{"from": "free AlEt3's C bonded to 3 H and C", "eV": {"r²SCAN": -0.45, "RPBE": -0.61, "PBEsol": -0.39}, "initial-state_part_in_r²SCAN_eV": 2.42, "final-state_part_in_r²SCAN_eV": -2.87}], "in_r²SCAN": {"bader_charge_without_and_with_the_hole_e": [-0.05, -1.11], "species'_gain_of_bader_electrons_with_the_hole": 0.62, "correction_for_the_hole's_images_already_included_eV": -0.01}}, {"line": "C 1s", "atom": "C4", "which_is": "C in C4H10Al, bonded to 2 H, C and Al, and to Mo of the surface", "atoms_like_it_with_itself": 1, "bond_lengths_ang": {"H": [1.1, 1.11], "C": [1.53], "Al": [2.09], "surface Mo": [2.49]}, "height_over_the_clean_face's_outermost_heavy_atom_ang": 2.6, "binding_energy_eV": {"r²SCAN": 283.62, "RPBE": 283.68, "PBEsol": 283.74}, "shifts": [{"from": "free AlEt3's C bonded to 2 H, C and Al", "eV": {"r²SCAN": -1.11, "RPBE": -1.21, "PBEsol": -0.99}, "initial-state_part_in_r²SCAN_eV": 1.78, "final-state_part_in_r²SCAN_eV": -2.89}], "in_r²SCAN": {"bader_charge_without_and_with_the_hole_e": [-0.69, -1.35], "species'_gain_of_bader_electrons_with_the_hole": 0.7, "correction_for_the_hole's_images_already_included_eV": -0.01}}, {"line": "C 1s", "atom": "C5", "which_is": "C in C4H10Al, bonded to 2 H, C and Al", "atoms_like_it_with_itself": 1, "bond_lengths_ang": {"H": [1.1, 1.1], "C": [1.53], "Al": [1.98]}, "height_over_the_clean_face's_outermost_heavy_atom_ang": 3.9, "binding_energy_eV": {"r²SCAN": 283.57, "RPBE": 283.64, "PBEsol": 283.68}, "shifts": [{"from": "free AlEt3's C bonded to 2 H, C and Al", "eV": {"r²SCAN": -1.16, "RPBE": -1.25, "PBEsol": -1.05}, "initial-state_part_in_r²SCAN_eV": 0.87, "final-state_part_in_r²SCAN_eV": -2.03}], "in_r²SCAN": {"bader_charge_without_and_with_the_hole_e": [-0.61, -1.28], "species'_gain_of_bader_electrons_with_the_hole": 0.78, "correction_for_the_hole's_images_already_included_eV": -0.1}}, {"line": "C 1s", "atom": "C6", "which_is": "C in C4H10Al, bonded to 3 H and C", "atoms_like_it_with_itself": 1, "bond_lengths_ang": {"H": [1.09, 1.09, 1.1], "C": [1.53]}, "height_over_the_clean_face's_outermost_heavy_atom_ang": 3.9, "binding_energy_eV": {"r²SCAN": 284.47, "RPBE": 284.51, "PBEsol": 284.45}, "shifts": [{"from": "free AlEt3's C bonded to 3 H and C", "eV": {"r²SCAN": -1.24, "RPBE": -1.34, "PBEsol": -1.18}, "initial-state_part_in_r²SCAN_eV": 0.63, "final-state_part_in_r²SCAN_eV": -1.87}], "in_r²SCAN": {"bader_charge_without_and_with_the_hole_e": [0.0, -1.08], "species'_gain_of_bader_electrons_with_the_hole": 0.57, "correction_for_the_hole's_images_already_included_eV": -0.11}}, {"line": "C 1s", "atom": "C7", "which_is": "C in C4H10Al, bonded to 3 H and C", "atoms_like_it_with_itself": 1, "bond_lengths_ang": {"H": [1.09, 1.09, 1.1], "C": [1.53]}, "height_over_the_clean_face's_outermost_heavy_atom_ang": 3.3, "binding_energy_eV": {"r²SCAN": 284.61, "RPBE": 284.6, "PBEsol": 284.55}, "shifts": [{"from": "free AlEt3's C bonded to 3 H and C", "eV": {"r²SCAN": -1.11, "RPBE": -1.25, "PBEsol": -1.08}, "initial-state_part_in_r²SCAN_eV": 1.27, "final-state_part_in_r²SCAN_eV": -2.38}], "in_r²SCAN": {"bader_charge_without_and_with_the_hole_e": [0.01, -1.08], "species'_gain_of_bader_electrons_with_the_hole": 0.61, "correction_for_the_hole's_images_already_included_eV": -0.04}}, {"line": "Mo 3d5/2", "atom": "Mo8", "which_is": "surface Mo bonded to H and 10 Mo, and to 2 C of the species", "atoms_like_it_with_itself": 1, "bond_lengths_ang": {"H": [2.02], "Mo": "2.72 to 3.18", "species C": [2.31, 2.5]}, "height_over_the_clean_face's_outermost_heavy_atom_ang": 0.1, "binding_energy_eV": {"r²SCAN": 227.87, "RPBE": 227.85, "PBEsol": 227.86}, "shifts": [{"from": "the substrate's own line", "eV": {"r²SCAN": -0.03, "RPBE": -0.05, "PBEsol": -0.04}, "initial-state_part_in_r²SCAN_eV": 0.11, "final-state_part_in_r²SCAN_eV": -0.14}], "in_r²SCAN": {"bader_charge_without_and_with_the_hole_e": [0.21, -0.22], "correction_for_the_hole's_images_already_included_eV": 0.0}}, {"line": "Mo 3d5/2", "atom": "Mo9", "which_is": "surface Mo bonded to H and 10 Mo, and to C and Al of the species", "atoms_like_it_with_itself": 1, "bond_lengths_ang": {"H": [2.07], "Mo": "2.65 to 3.19", "species C": [2.35], "species Al": [2.99]}, "height_over_the_clean_face's_outermost_heavy_atom_ang": 0.1, "binding_energy_eV": {"r²SCAN": 227.78, "RPBE": 227.78, "PBEsol": 227.78}, "shifts": [{"from": "the substrate's own line", "eV": {"r²SCAN": -0.11, "RPBE": -0.12, "PBEsol": -0.12}, "initial-state_part_in_r²SCAN_eV": -0.03, "final-state_part_in_r²SCAN_eV": -0.08}], "in_r²SCAN": {"bader_charge_without_and_with_the_hole_e": [0.12, -0.35], "correction_for_the_hole's_images_already_included_eV": 0.0}}, {"line": "Mo 3d5/2", "atom": "Mo10", "which_is": "surface Mo bonded to 10 Mo, and to C and Al of the species", "atoms_like_it_with_itself": 1, "bond_lengths_ang": {"Mo": "2.65 to 3.22", "species C": [2.49], "species Al": [2.64]}, "height_over_the_clean_face's_outermost_heavy_atom_ang": 0.1, "binding_energy_eV": {"r²SCAN": 227.8, "RPBE": 227.78, "PBEsol": 227.79}, "shifts": [{"from": "the substrate's own line", "eV": {"r²SCAN": -0.1, "RPBE": -0.11, "PBEsol": -0.11}, "initial-state_part_in_r²SCAN_eV": 0.01, "final-state_part_in_r²SCAN_eV": -0.11}], "in_r²SCAN": {"bader_charge_without_and_with_the_hole_e": [0.08, -0.39], "correction_for_the_hole's_images_already_included_eV": 0.0}}, {"line": "Mo 3d5/2", "atom": "Mo11", "which_is": "surface Mo bonded to H and 10 Mo, and to C of the species", "atoms_like_it_with_itself": 1, "bond_lengths_ang": {"H": [2.08], "Mo": "2.66 to 3.16", "species C": [2.4]}, "height_over_the_clean_face's_outermost_heavy_atom_ang": 0.0, "binding_energy_eV": {"r²SCAN": 227.76, "RPBE": 227.74, "PBEsol": 227.75}, "shifts": [{"from": "the substrate's own line", "eV": {"r²SCAN": -0.14, "RPBE": -0.15, "PBEsol": -0.15}, "initial-state_part_in_r²SCAN_eV": 0.01, "final-state_part_in_r²SCAN_eV": -0.15}], "in_r²SCAN": {"bader_charge_without_and_with_the_hole_e": [0.11, -0.33], "correction_for_the_hole's_images_already_included_eV": 0.0}}], "agreement_of_the_functionals": {"shifts_whose_sign_they_agree_on": 8, "shifts_whose_sign_they_disagree_on": 1, "other_shifts_within_0.1_eV_of_zero_in_one_or_more": 2, "their_mean_span": "0.14 eV, or 20% of the shifts' mean size"}, "clean_face's_top_atoms'_binding_energies_in_r²SCAN_eV": ["Mo bonded to 10 Mo, 0.0 Å deep: 227.71", "Mo bonded to 14 Mo, 2.1 Å deep: 228.03"], "structure": {"about": "In Å, with z along the outward normal. The atoms with lines are numbered, and the rest of the species and the slab's nearest atoms follow.", "cell_ang": [[10.891, 0.0, 0.0], [-3.63, 10.268, 0.0], [0.0, 0.0, 22.0]], "atoms": ["Al1 0.00 0.00 0.00", "C2 3.16 -2.11 -0.43", "C3 3.07 -3.36 0.43", "C4 1.08 1.73 0.44", "C5 -0.39 -0.83 1.76", "C6 -1.04 -2.21 1.76", "C7 2.40 1.46 1.16", "Mo8 2.79 -3.74 -2.02", "Mo9 1.79 -1.17 -2.08", "Mo10 1.01 1.36 -2.03", "Mo11 4.62 -1.26 -2.13", "H 2.65 2.25 1.88", "H 2.39 0.51 1.69", "H 3.24 1.41 0.44", "H 1.18 2.68 -0.14", "H 0.29 1.99 1.15", "H 3.02 -4.37 -0.12", "H 3.97 -3.50 1.04", "H 2.18 -3.37 1.06", "H 2.33 -1.41 -0.10", "H 4.10 -1.55 -0.13", "H -2.01 -2.19 1.25", "H -0.44 -2.94 1.22", "H -1.21 -2.59 2.77", "H 0.56 -0.86 2.32", "H -1.02 -0.11 2.30", "Mo 3.69 -2.49 -4.29", "Mo 3.70 -6.32 -2.20", "Mo 3.72 1.36 -2.17", "Mo -0.87 -1.25 -2.18", "Mo 1.00 -2.51 -4.27", "Mo 7.31 -1.21 -2.14", "Mo 2.79 0.07 -4.27", "Mo 5.53 0.07 -4.31", "Mo 0.07 -3.79 -2.15", "Mo 1.89 2.63 -4.30", "Mo 5.60 -3.83 -2.18", "Mo -1.75 1.32 -2.13", "Mo 0.07 0.07 -4.31", "Mo 1.89 -5.08 -4.30", "Mo 2.82 3.93 -2.18", "Mo 6.43 -2.50 -4.28", "Mo 6.43 1.33 -2.15", "Mo -0.82 2.62 -4.28", "Mo 0.99 -6.35 -2.16", "Mo 4.60 -5.06 -4.28"]}, "run_times": ["the ground state of a slab in VASP, in PBEsol and then RPBE and then r²SCAN (86 atoms): 2,307 s on 16 vCPUs (AMD EPYC).", "a core hole of a slab in VASP, in PBEsol and then RPBE and then r²SCAN, 11 runs (86 atoms): 2,075 to 5,280 s each on 16 vCPUs (AMD EPYC)."]}